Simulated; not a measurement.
{"material": "amorphous Zr₄₈Ta₂₅Si₁₆Y₁₁ oxide", "nominal_atomic_percent": {"O": 67.43, "Si": 5.21, "Ta": 8.14, "Y": 3.58, "Zr": 15.64}, "how_its_cells_were_made": "The learned potential PET-MAD-S 1.6 cooled 6 melts of about 101 atoms (starting temperature 3800 to 4500 K) at 83 to 99 K/ps, with its pressure corrected to DFT's, to 45% of their starting temperature, and then to 300 K in a few ps. VASP, in r²SCAN+rVV10 without spin, then relaxed each glass's atoms and volume at 0 K. Springs kept the hot anions from pairing. So fast a quench leaves more disorder than a real glass has, and the composition may really crystallise or unmix.", "cell": "Number 3 of 6. One cell's values scatter about the glass's.", "atoms_in_the_cell": {"O": 69, "Si": 5, "Ta": 9, "Y": 3, "Zr": 16}, "structure": {"method": "A learned potential's quench, last relaxed in r²SCAN+rVV10 by our DFT code.", "cubic_cell_side_angstrom": 10.937, "positions_angstrom": {"O": [[10.59, 9.65, 10.11], [2.26, 2.16, 2.75], [6.69, 6.41, 3.11], [1.21, 10.76, 1.03], [5.59, 7.07, 0.77], [10.46, 7.08, 9.83], [9.84, 4.31, 0.64], [3.81, 7.9, 2.59], [4.67, 1.42, 1.11], [3.63, 6.55, 9.72], [0.25, 4.1, 3.18], [9.57, 8.45, 1.13], [3.52, 10.9, 3.21], [5.51, 0.67, 6.72], [4.4, 4.68, 6.89], [7.5, 9.23, 6.01], [5.21, 9.26, 4.81], [2.52, 5.33, 8.12], [3.21, 4.87, 4.24], [1.59, 10.29, 4.94], [4.35, 9.38, 0.16], [7.44, 9.29, 10.68], [0.61, 6.75, 7.47], [9.95, 10.45, 6.55], [5.41, 3.51, 3.18], [8.79, 8.66, 8.19], [2.12, 7.54, 5.27], [3.61, 3.98, 10.12], [6.12, 2.89, 8.37], [8.11, 4.35, 3.92], [9.84, 8.04, 5.85], [8.61, 2.89, 7.3], [7.62, 0.29, 8.29], [1.62, 7.25, 0.3], [8.22, 6.68, 10.7], [5.63, 9.27, 7.98], [4.09, 7.1, 7.31], [7.66, 0.17, 1.89], [10.19, 1.22, 8.59], [6.87, 1.51, 10.63], [4.61, 6.75, 4.92], [6.02, 9.22, 2.04], [1.85, 8.43, 8.76], [6.98, 6.35, 6.39], [2.08, 0.1, 9.03], [10.16, 0.53, 2.68], [1.27, 2.45, 10.45], [1.36, 9.07, 2.89], [6.48, 3.42, 5.79], [0.41, 4.92, 9.38], [1.43, 4.85, 5.78], [5.88, 1.19, 3.79], [3.53, 2.33, 4.96], [0.43, 1.84, 4.98], [0.44, 3.22, 7.38], [8.3, 1.43, 4.95], [8.22, 8.52, 3.45], [9.09, 5.52, 8.05], [5.71, 5.53, 8.9], [8.49, 2.56, 2.35], [3.81, 5.26, 1.58], [3.52, 2.29, 8.22], [5.93, 3.98, 0.2], [8.14, 3.96, 9.6], [9.81, 5.12, 5.55], [3.2, 9.55, 6.76], [9.49, 1.27, 0.18], [9.24, 6.19, 2.51], [5.11, 0.29, 9.34]], "Si": [[6.09, 10.85, 8.01], [8.97, 9.14, 6.64], [4.21, 5.75, 8.26], [8.98, 1.1, 1.73], [4.74, 8.38, 1.38]], "Ta": [[9.09, 8.52, 10.04], [9.42, 5.33, 10.04], [9.53, 4.35, 2.51], [1.52, 6.72, 9.41], [10.77, 5.08, 7.06], [4.77, 5.39, 0.01], [4.18, 1.73, 2.92], [7.15, 2.72, 4.15], [3.03, 5.97, 5.82]], "Y": [[7.06, 10.25, 4.02], [8.48, 6.64, 4.68], [0.96, 8.93, 6.6]], "Zr": [[4.89, 5.56, 3.22], [9.95, 1.6, 6.5], [6.15, 10.69, 0.44], [5.72, 8.0, 6.3], [4.7, 2.5, 6.61], [3.21, 9.1, 4.29], [7.69, 7.66, 1.79], [8.37, 1.91, 9.3], [7.22, 4.53, 7.58], [1.92, 3.33, 8.92], [0.62, 8.78, 1.12], [0.53, 0.63, 10.19], [3.48, 9.7, 8.66], [1.67, 3.3, 4.42], [5.04, 2.44, 10.02], [1.16, 0.26, 3.18]]}}, "density": {"method": "The volume that VASP's r²SCAN+rVV10 gave after the learned potential's quench.", "known_error": "It was 4% from the measured density (root mean square) in 45 oxide glasses and dense films.", "g_per_cm3": 5.84}, "thermal_conductivity": {"method": "Calculated by the harmonic theory of Allen and Feldman, in r²SCAN+rVV10 without spin, by our plane-wave PAW DFT code. That relaxed the cell's atoms again at its volume, to 0.003 eV/Å, and found its force constants by perturbation theory, at 500 eV and Γ. They were interpolated to 4×4×4 wavevectors, with the long-ranged forces of the Born charges. A mode's diffusivity sums its couplings to the others by the heat flux, and we gave that sum's delta function a Gaussian's standard deviation of 1.1 meV, which is four spacings of the lower half of the modes. The modes have Bose–Einstein statistics, and the structure is frozen at every temperature. Anharmonicity, the long free paths of sound waves, any electrons' heat and a film's interfaces are left out.", "known_error": "It usually reads low, and it failed its check on films. For about 55 bulk oxide glasses at room temperature, it gave a median 0.8 of the measured value, and 0.65 to 1.1 for eight in ten. About a quarter of those were measured as diffusivities, which we multiplied by our own heat capacities. For 19 oxide and nitride films the median was 0.8 too, but that range was 0.5 to 1.6, and it predicted the changes between one laboratory's films no better than assuming none. In–Zn and In–Ga–Zn oxides read 0.45 to 0.75, and no oxide of Hf or Zr could be checked. Other temperatures are nearly unchecked, and the cold values can be much lower still, as Si₃N₄'s was at 100 K.", "at_300_k_w_per_m_k": 0.814, "along_x_y_and_z_at_300_k_w_per_m_k": [0.795, 0.838, 0.809], "by_temperature_w_per_m_k": {"100 K": 0.402, "150 K": 0.558, "200 K": 0.671, "250 K": 0.754, "300 K": 0.814, "400 K": 0.891, "500 K": 0.935, "600 K": 0.961}}, "dielectric_response": {"method": "Perturbation theory in r²SCAN+rVV10 by our DFT code, on a shifted 2×2×2 mesh, with the ions' part from the harmonic modes at Γ. One soft mode can dominate that part in a cell.", "known_error": "These weren't themselves checked against measurements. In 356 oxide cells both constants were a median 2% above those of a method in VASP, whose static constant erred by about 25% against measured oxides. That one was 1.6 to 1.8 times too high for five of nine films with much La or Zr, and only 0.4 to 0.6 of the four highest measured constants, those of Nb₂O₅, SrTa₂O₆, LaLuO₃ and a bismuth borate.", "electronic_dielectric_constant": 4.2, "static_dielectric_constant": 21.7, "mean_born_charges_e": {"O": -2.4, "Si": 3.55, "Ta": 5.77, "Y": 4.06, "Zr": 5.23}}, "run_times": ["r²SCAN+rVV10 relaxation, perturbation theory with a field and Allen–Feldman sums in our DFT code (102 atoms): 524 s on 16 vCPUs (AMD EPYC)."]}